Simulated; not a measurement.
{"formula": "V3Mn2Al2", "space_group": "R-3m", "property": "altermagnetism and spin splitting", "method": {"name": "r²SCAN", "program": "dft", "known_error": "Its classing of a given order agreed with a second analysis for all 137 antiferromagnets in our tests, so it is as sure as the calculated order and structure."}, "notes": ["The remaining notes are on the crystal's structure and ground state.", "r²SCAN can give a metal moments that are too large, or that the real one lacks, and can choose the wrong order.", "r²SCAN's large moments on V made several metals' volumes over 5% too large in our tests."], "structure": {"cell": {"a": 4.261, "c": 18.21}, "sites": [["V", "3a", 0, 0, 0], ["V", "6c", 0, 0, 0.1487], ["Mn", "6c", 0, 0, 0.2856], ["Al", "6c", 0, 0, 0.4269]], "relaxed_in": "r²SCAN", "starting_structure": "a calculated one from the Alexandria database"}, "values": {"is_altermagnet": false, "largest_spin_moment_within_a_sphere_μB": 2.79}, "ground_state": {"method": "r²SCAN", "program": "dft", "energy_above_hull_meV_per_atom": 11, "magnetic_order": "antiferromagnetic"}, "notes_on_the_results": {"notes": ["In the calculated order, spins are opposed in all of the Mn–V2 pairs at 2.49 Å and in all of the V2–V2 pairs at 2.55 Å. An element's sites are numbered as they come in the structure. The real crystal's pattern can be another.", "It isn't an altermagnet, since a translation takes one spin's atoms to the other's, which makes the two spins' bands the same at every k-point. None of the orders that were searched is one."]}}